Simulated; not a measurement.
{"formula": "MnTe2", "space_group": "R-3m", "property": "magnetic ground state among collinear orders", "method": {"name": "r²SCAN+rVV10", "program": "dft", "known_error": "On metals of V to Ni other than oxides and halides in our tests, it told rightly whether a magnet has a net moment or is an antiferromagnet in 82 of 96, made strong magnets' net moments 14% too large on average, and gave moments to 13 of 22 that have no magnetic order. Its competing phases and elements may have used any of our builds. Put on one zero, their energies agreed within 0.13 meV per atom in nine of ten, but about one magnetic run in fifty ended in another state."}, "notes": ["The moments are spins alone, and a site's is that within a sphere whose radius is about 0.4 of its atom's shortest bond.", "The values with spin–orbit coupling rest on a further run, with no atom moved and the spins started along c. All the others leave it out.", "The polarisation is averaged over about 0.1 eV.", "Moments that are too large can reverse the polarisation's sign, as they do in iron.", "In our tests, without rVV10, r²SCAN made most magnetic metals' net moments too large, a few by over half. A weak moment can be several times too large, and even a large one may not be real.", "r²SCAN's large moments on Mn made several metals' volumes over 5% too large in our tests."], "caution": "Some of these results are doubtful; see the notes after them.", "values": {"magnetic_order": "ferromagnetic", "kind_of_order_is_decided_in_this_method": true, "net_moment_μB_per_formula_unit": 3.12, "magnetisation_T": 0.45, "site_moments_μB": {"Mn": 3.62, "Te": -0.2}, "spin_polarisation_at_fermi_level_percent": 68, "with_spin_orbit": {"sizes_of_spin_moments_μB": {"Mn": 3.63, "Te": 0.19}, "net_spin_moment_μB_per_formula_unit": 3.17}, "without_it_on_the_same_k_points": {"sizes_of_spin_moments_μB": {"Mn": 3.62, "Te": 0.2}, "net_spin_moment_μB_per_formula_unit": 3.12}, "list_of_orders": [{"order": "parallel spins", "energy_meV_per_magnetic_atom": 0}, {"order": "spins opposed in none of the Mn–Mn pairs at 3.86 Å, all at 6.66 Å and none at 6.68 Å", "energy_meV_per_magnetic_atom": 8.2}, {"order": "spins opposed in 1/3 of the Mn–Mn pairs at 3.86 Å, 1/6 at 6.66 Å and 2/3 at 6.68 Å", "energy_meV_per_magnetic_atom": 53}, {"order": "spins opposed in 2/3 of the Mn–Mn pairs at 3.86 Å, 2/3 at 6.66 Å and 2/3 at 6.68 Å", "energy_meV_per_magnetic_atom": 63}]}, "measured": ["Measured on MnTe2 (Pa-3): ordered moment 4.28 μB (for Mn, at 4 K).", "Measured on MnTe2 (cubic, Pa-3): ordered moment 5 μB (for Mn, 4.2 K)."], "structure": {"cell": {"a": 3.852, "c": 18.844}, "sites": [["Mn", "3a", 0, 0, 0], ["Te", "6c", 0, 0, 0.2516]], "relaxed_in": "r²SCAN+rVV10", "starting_structure": "a calculated one from the Open Quantum Materials Database"}, "ground_state": {"method": "r²SCAN+rVV10", "program": "dft", "energy_above_hull_meV_per_atom": 12}, "notes_on_the_results": {"notes": ["By their coarse meshes of k-points, the list's energies can be several meV off.", "The crystal's relaxation began in space group C2/m with 3 atoms in the primitive cell, and ended within 0.03 Å of the higher symmetry of space group R-3m.", "The crystal lies 12 meV per atom above another structure of this formula, one built by analogy with a form of VTe₂, in space group P-3m1.", "Another structure of this formula, a measured one (COD 1011352) in space group Pa-3, lies 7 meV per atom below the crystal.", "This is the lowest state found from seven collinear starts. The list's distances and energies, per Mn, are from rougher runs with fewer k-points, on the structure relaxed from parallel spins. With the two compared states relaxed and with the full k-points, the best other state lies 16.6 meV per Mn higher. The list leaves out further states, from +75 up."]}}